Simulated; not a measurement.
{"formula": "Li4CaP2", "space_group": "R-3m", "property": "Bader charges", "method": {"name": "r²SCAN, with Bader's analysis of the density", "program": "our DFT code", "known_error": "In our tests on over 100 crystals, our DFT code's and VASP's mean charges of an element differed by 0.01 e in the median, and by about 0.3 e at most, in perchlorates, where our DFT code's match a calculation with all the electrons."}, "notes": ["A Bader charge is not an oxidation state: in a salt it's usually smaller, and in an alloy it also counts how the atoms share the space.", "Our own script averages the atoms' charges, and gives any maximum of the density on a bond between two like atoms of a non-metal or metalloid to those atoms.", "The remaining notes are on the crystal's structure and ground state.", "The gap in r²SCAN is typically 20 to 30% too narrow, by our tests."], "values": {"mean_charges_e": {"Li": 0.85, "Ca": 1.44, "P": -2.42}, "mean_basin_volumes_Å3": {"Li": 3.7, "Ca": 14.4, "P": 43.5}}, "structure": {"cell": {"a": 4.219, "c": 22.563}, "sites": [["Li", "6c", 0, 0, 0.1368], ["Li", "6c", 0, 0, 0.4236], ["Ca", "3a", 0, 0, 0], ["P", "6c", 0, 0, 0.2498]], "relaxed_in": "r²SCAN", "starting_structure": "a calculated one, made by putting other elements into a structure from the Materials Project or the Crystallography Open Database and relaxing it with the learned potential PET-OMat"}, "ground_state": {"method": "r²SCAN", "program": "our DFT code", "energy_above_hull_meV_per_atom": 4, "magnetic_order": "none"}, "run_times": {"this_property": ["Our DFT code, r²SCAN single point with Bader charges (7 atoms, 392 k-points): 10 s on 4 vCPUs (Intel Xeon)."]}}